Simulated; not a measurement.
{"formula": "AgAuF5", "space_group": "P-1", "property": "relaxed structure and formation energy", "method": {"name": "r²SCAN", "program": "dft", "known_error": "On oxides and halides in our tests, it missed measured formation enthalpies by 0.07 eV per atom and volumes by 1% on average. Its competing phases and elements may have used any of our builds. Put on one zero, their energies agreed within 0.13 meV per atom in nine of ten, but about one magnetic run in fifty ended in another state."}, "notes": ["The hull is built from a list of measured and predicted phases of these elements, in the same method. Most of those were relaxed by a learned potential and then loosely by DFT, which in a few left the potential's cell as it was.", "In our tests the cohesive energies of 22 transition metals missed by 0.4 eV per atom on average, and a compound carries its elements' errors in proportion.", "A label such as F1 counts that element's sites, in the structure's order.", "The formation energy is relative to fcc Ag, fcc Au and F₂ molecules.", "Our list of phases has no other structure of this formula, so none was compared.", "Its gap is called direct or indirect in the zone of the magnetic cell, which is twice as large as the crystal's primitive cell and folds its bands.", "The calculation leaves out spin–orbit coupling, which may narrow its gap.", "r²SCAN can choose the wrong magnetic order, or give one to a crystal that really has none."], "caution": "Some of these results are doubtful; see the notes after them.", "structure": {"cell": {"a": 4.031, "b": 4.741, "c": 5.992, "alpha": 92.99, "beta": 100.6, "gamma": 106.64}, "sites": [["Ag", "1a", 0, 0, 0], ["Au", "1g", 0, 0.5, 0.5], ["F", "1d", 0.5, 0, 0], ["F", "2i", 0.1264, 0.4066, 0.8082], ["F", "2i", 0.214, 0.2234, 0.3798]], "relaxed_in": "r²SCAN", "before_relaxation": {"source": "a calculated one, made by putting other elements into a structure from the Materials Project or the Crystallography Open Database and relaxing it with the learned potential PET-OMat", "space_group": "P-1", "cell": {"a": 4.087, "b": 5.241, "c": 5.939, "alpha": 90.69, "beta": 98.65, "gamma": 107.52}, "sites": [["Ag", "1a", 0, 0, 0], ["Au", "1g", 0, 0.5, 0.5], ["F", "1d", 0.5, 0, 0], ["F", "2i", 0.1242, 0.3826, 0.8038], ["F", "2i", 0.1915, 0.2458, 0.3629]]}}, "values": {"formation_energy_eV_per_atom": -1.262, "energy_above_hull_meV_per_atom": 0, "cohesive_energy_eV_per_atom": 2.79, "band_gap_eV": 0.7, "gap_is_direct": true, "least_direct_gap_eV": 0.7, "density_g_per_cm3": 6.2, "volume_Å3_per_atom": 15.31, "magnetic_order": "antiferromagnetic", "kind_of_order_is_decided_in_this_method": true, "net_moment_μB_per_formula_unit": 0.0, "dimensions_of_bonding": 3, "is_polar": false, "nearest_neighbours_Å": {"Au–F": 1.93, "Ag–F": 2.02}, "neighbours": {"Ag": "6 F (2 at 2.02, 2 at 2.28 and 2 at 2.36 Å, the nearest two 180° apart) [AgF₆ octahedron, uneven bonds, angles 80 to 100°]", "Au": "4 F (2 at 1.93 and 2 at 1.94 Å) [AuF₄ square]", "F1": "2 Ag at 2.02 Å (180° apart)", "F2": "1 Au at 1.93 Å and 1 Ag at 2.28 Å (Au–F–Ag 137°)", "F3": "1 Au at 1.94 Å and 1 Ag at 2.36 Å (Au–F–Ag 120°)"}, "shortest_distances_of_other_pairs_Å": {"Ag–Au": 3.72}, "lowest_mixture_of_other_formulas": [{"formula": "AgAu2F8", "space_group": "P2_1/c", "share_of_atoms": 0.786, "formation_energy_eV_per_atom": -1.242, "structure_is_from": "the Materials Project"}, {"formula": "AgF2", "space_group": "Pbca", "share_of_atoms": 0.214, "formation_energy_eV_per_atom": -1.328, "structure_is_from": "the Materials Project"}], "energy_above_that_mixture_meV_per_atom": -1}, "notes_on_the_results": {"notes": ["DFT reaches this structure both by itself and after a learned potential has taken the relaxation's first steps. Its relaxation looked for no distortion of lower symmetry, except any that an order of spins or orbitals brings. A separate calculation of its harmonic phonons, in the same method, gave an imaginary mode. That may mean that the crystal would distort at 0 K, but in a metal or a magnet it can also be only an error of that calculation. These values are for the structure as given.", "Through its 6 F, Ag shares corners with 2 Ag (Ag–F–Ag 180°) and 4 Au. Through its 4 F, Au shares corners with 4 Ag.", "Its bands and formation energy have no values with spin–orbit coupling, since the further runs for that didn't find the crystal's gap again, even without the coupling. In r²SCAN their gaps are 0.56 eV with it and 0.60 eV without it, on their own k-mesh.", "Without a U, the gap in r²SCAN of a compound with moments on an open d shell can be several times too narrow."]}, "run_times": {"relaxation_and_ground_state": ["The learned potential PET-MAD, first guess at the structure, which DFT may not use (7 atoms): 12 s on 4 vCPUs (Intel Xeon).", "r²SCAN single point, 14 runs (7 atoms): from 7 s (168 k-points, light settings) to 25 s (168 k-points, spin-polarised, light settings) on 4 vCPUs (AMD EPYC), summing to 2.9 min.", "r²SCAN single point, 12 runs: from 7 s (14 atoms, 84 k-points, spin-polarised, light settings) to 30 s (14 atoms, 432 k-points, spin-polarised) on 16 vCPUs (AMD EPYC), summing to 2.1 min.", "r²SCAN relaxation, 7 runs: from 6 s (7 atoms, 140 k-points, 2 steps) to 31 s (7 atoms, 360 k-points, spin-polarised, 10 steps) on 16 vCPUs (AMD EPYC), summing to 1.8 min.", "r²SCAN single point with band energies, 5 runs (14 atoms, spin-polarised): from 10 s (72 k-points, bands at 13 k-points) to 47 s (432 k-points, bands at 293 k-points) on 16 vCPUs (AMD EPYC), summing to 2.8 min.", "r²SCAN+SOC single point with band energies (14 atoms, 72 k-points, bands at 13 k-points): 2.9 min on 16 vCPUs (AMD EPYC).", "r²SCAN+SOC single point with band energies, 2 runs (14 atoms, 72 k-points): 29 s (with a search for the band edges over many further k-points) and 32 s (bands at 13 k-points) on 16 vCPUs (AMD EPYC).", "Together these used 3.0 vCPU-hours."]}}